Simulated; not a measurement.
{"formula": "YHfZr2P4", "space_group": "P2/m", "property": "Bader charges", "method": {"name": "r²SCAN, with Bader's analysis of the density", "program": "our DFT code", "known_error": "In our tests on over 100 crystals, our DFT code's and VASP's mean charges of an element differed by 0.01 e in the median, and by about 0.3 e at most, in perchlorates, where our DFT code's match a calculation with all the electrons."}, "notes": ["A Bader charge is not an oxidation state: in a salt it's usually smaller, and in an alloy it also counts how the atoms share the space.", "Our own script averages the atoms' charges, and gives any maximum of the density on a bond between two like atoms of a non-metal or metalloid to those atoms.", "Electrons between the atoms, as in an electride, count as an atom's unless the density has a maximum there.", "The values leave out spin–orbit coupling."], "structure": {"cell": {"a": 6.565, "b": 3.783, "c": 6.567, "beta": 109.28}, "sites": [["Y", "1a", 0, 0, 0], ["Hf", "1e", 0.5, 0.5, 0], ["Zr", "1f", 0, 0.5, 0.5], ["Zr", "1g", 0.5, 0, 0.5], ["P", "2m", 0.2578, 0, 0.7488], ["P", "2n", 0.261, 0.5, 0.2575]], "relaxed_in": "r²SCAN", "starting_structure": "a calculated one from the Alexandria database"}, "values": {"mean_charges_e": {"Y": 1.74, "Hf": 1.85, "Zr": 1.77, "P": -1.78}, "mean_basin_volumes_Å3": {"Y": 14.0, "Hf": 13.8, "Zr": 13.8, "P": 24.7}}, "ground_state": {"method": "r²SCAN", "program": "our DFT code", "energy_above_hull_meV_per_atom": 56, "magnetic_order": "none"}, "run_times": {"this_property": ["Our DFT code, r²SCAN single point with Bader charges (8 atoms, 616 k-points): 15 s on 16 vCPUs (AMD EPYC)."]}}